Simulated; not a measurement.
{"formula": "HfTeS", "space_group": "P3m1", "property": "one free layer's structure and bands, and the energy to peel it off the crystal", "method": {"name": "r²SCAN+rVV10, with HSE06 for the gap that is marked so", "program": "dft", "known_error": "In our tests its exfoliation energies lay within the wide scatter of measurements for three crystals and 35% under the one measurement for a fourth, the gaps of 11 monolayers were on average a fifth narrower than tunnelling spectra give on a substrate (which itself narrows them), and the ionisation energies of three dichalcogenides were within 0.15 eV of the usual values on a substrate, so that with the narrow gaps their affinities came out 0.4 to 0.6 eV too large, while wide-gap BN's ionisation energy was 1.5 eV too small. Those tests were all without HSE06."}, "notes": ["The layer is polar, so its ionisation energies and affinities are for its lower face and then its upper one, by the heights in its structure.", "The layer's other figures leave out spin–orbit coupling.", "The shortest contact between the crystal's layers is Te–S.", "The layer was relaxed with about 14 Å of vacuum between its images, keeping its symmetry, and wasn't tested for distortions or unstable vibrations. Its cell is converged to about 0.3% by its stress, with any steps made between relaxations in fixed cells.", "The space group and the ground state are the bulk crystal's, as are the sizes of the errors in the later notes, though their warnings about the method hold for the layer too."], "caution": "Some of these results are doubtful; see the notes after them.", "structure": {"free_layer": {"layer_group_in_its_standard_setting": "p3m1", "cell": {"a": 3.799, "b": 3.799, "gamma": 120.0}, "columns": ["element", "x", "y", "height_Å"], "atoms": [["Hf", 0.0, 0.0, -0.293], ["Te", 0.6667, 0.3333, 1.578], ["S", 0.3333, 0.6667, -1.578]], "relaxed_in": "r²SCAN+rVV10"}, "bulk_crystal": {"cell": {"a": 3.799, "c": 6.372}, "sites": [["Hf", "1a", 0, 0, 0], ["Te", "1b", "1/3", "2/3", 0.2933], ["S", "1c", "2/3", "1/3", 0.7976]], "relaxed_in": "r²SCAN+rVV10", "starting_structure": "a calculated one from the Materials Project"}}, "values": {"exfoliation_energy_meV_per_Å2": 18.3, "exfoliation_energy_meV_per_atom": 76, "layer_band_gap_eV": 0.18, "layer_gap_is_direct": false, "layer_least_direct_gap_eV": 0.83, "layer_valence_top_at": "Γ", "layer_conduction_bottom_at": "M", "layer_band_gap_hse06_eV": 0.46, "layer_band_gap_with_spin_orbit_eV": 0.0, "layer_ionisation_energy_eV": [4.81, 4.84], "layer_electron_affinity_eV": [4.63, 4.66], "layer_step_in_vacuum_level_eV": 0.03, "layer_magnetic_order": "none", "layer_thickness_between_outermost_nuclei_Å": 3.16, "layer_strain_when_freed_percent": 0.0, "layer_spacing_in_the_crystal_Å": 6.37, "shortest_contact_between_layers_Å": 3.89}, "ground_state": {"method": "r²SCAN+rVV10", "program": "dft", "energy_above_hull_meV_per_atom": 20, "magnetic_order": "none"}, "notes_on_the_results": {"notes": ["Where the edges lie is less sure than the gap, since other valleys may come close.", "In HSE06, by the DFT code, at the same positions and without spin–orbit coupling or a dipole correction, the layer's gap is 0.46 eV, indirect by 0.75 eV. The crystal's gap in HSE06 is 0.33 eV.", "In the DFT code's r²SCAN+rVV10, with no dipole correction, the layer's gap is none, or under 0.05 eV, with spin–orbit coupling and 0.18 eV without. The coupling may have inverted the bands, which wasn't tested.", "The remaining notes are on the crystal's structure and ground state.", "The ground state's bands, in r²SCAN+rVV10, touch or overlap only slightly, and that functional can close a real gap.", "Spin–orbit coupling takes the ground state's density of states at the Fermi level from 0.04 to 0.10 per eV per atom."]}, "run_times": {"this_property": ["r²SCAN+rVV10 single point, 8 runs (3 atoms): from 7 s (225 k-points, cell with vacuum) to 84 s (2,475 k-points) on 4 vCPUs, summing to 5.5 min.", "r²SCAN+rVV10 relaxation in a fixed cell, 2 runs (3 atoms, 225 k-points, cell with vacuum): 8 s (4 steps) and 25 s (5 steps) on 4 vCPUs.", "r²SCAN+rVV10 single point, 2 runs (3 atoms, cell with vacuum): 6 s (64 k-points) and 8 s (98 k-points) on 4 vCPUs (AMD EPYC).", "r²SCAN+rVV10 single point with band energies, 4 runs (3 atoms, 64 k-points, cell with vacuum): from 10 s (bands at 95 k-points) to 11 s (bands at 46 k-points) on 4 vCPUs (AMD EPYC), summing to 43 s.", "HSE06 single point with band energies, 2 runs (3 atoms): 15 s (240 k-points, bands at 1 k-point) and 27 s (98 k-points, bands at 2 k-points, cell with vacuum) on 16 vCPUs (AMD EPYC).", "r²SCAN+rVV10+SOC single point with band energies (3 atoms, 98 k-points, bands at 9 k-points, cell with vacuum): 17 s on 4 vCPUs (AMD EPYC).", "Together these used 40 vCPU-minutes."]}}